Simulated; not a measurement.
{"formula": "HfZrCo", "space_group": "Ima2", "property": "orbital make-up of the electronic states", "method": {"name": "r²SCAN, with Löwdin's projections of the states", "program": "our DFT code", "known_error": "In our tests on 61 crystals, our DFT code and VASP agreed within 0.05 eV on a centre and 1 point on a share nine times in ten, but another choice of orbitals often changes a share by 10 to 60% of itself, and typically moves a centre by 0.1 eV, or by 0.3 for an early metal's d and 0.7 for a metal's p."}, "notes": ["Our DFT code projects the states on free atoms' orbitals, made orthogonal by Löwdin's method, and our own script averages over energy, so counts and shares are approximate.", "A shell's centre is the mean energy of the middle 80% of its filled states, over all its element's atoms, and its marks are the means around their 10% and 90% points. Its count includes its share of the bonds, so a formally empty shell has one too.", "Energies are from the Fermi level, and states are counted down to −12 eV, or −17 for Hf 5d and Zr 4d. A shell may have gaps between its marks, so its centre is a mean and needn't be a level. Weight in a distant band can pull a mark far out, and the centre too.", "Densities of states are of both spins, and are converged to about 5%, except beside narrow peaks and in dips. Those at the Fermi level are averaged over about 0.1 eV, so beside a steep edge they take in its tail.", "The rest of the states lies in shells that aren't named, such as most elements' outer s, or in no orbital, as between the atoms. Most metals' empty p shells aren't projected on, so their neighbours' counts and shares take in part of that weight.", "These states are calculated without spin–orbit coupling, which would split Hf 5d.", "The remaining notes are on the crystal's structure and ground state.", "r²SCAN puts the magnetic metals Cr, Fe and Co too low in energy beside many of their compounds, so one that has been made can seem unstable, most of all where that element is among its competing phases.", "r²SCAN can give a metal moments that are too large, or that the real one lacks, and can choose the wrong order."], "values": {"filled_shells": {"Hf 5d": {"electrons_per_atom": 3.1, "centre_eV": -1.85, "lower_mark_eV": -3.7, "upper_mark_eV": -0.4}, "Zr 4d": {"electrons_per_atom": 3.1, "centre_eV": -1.84, "lower_mark_eV": -3.8, "upper_mark_eV": -0.4}, "Co 3d": {"electrons_per_atom": 7.8, "centre_eV": -2.16, "lower_mark_eV": -3.3, "upper_mark_eV": -1.1}}, "states_at_the_fermi_level_per_eV_per_atom": 0.76, "mean_states_per_eV_per_atom_in_ranges_from_the_fermi_level": {"−1.5 to 0 eV": 1.13, "−0.3 to 0 eV": 0.76, "0 to 0.3 eV": 0.89, "0 to 1.5 eV": 1.11}, "shares_at_the_fermi_level_percent": {"Zr 4d": 33, "Hf 5d": 30, "Co 3d": 22, "the rest": 15}, "states_at_the_fermi_level_per_eV_per_atom_of_its_element": {"Hf 5d": 0.68, "Zr 4d": 0.75, "Co 3d": 0.5}}, "structure": {"cell": {"a": 5.568, "b": 6.287, "c": 6.266}, "sites": [["Hf", "4b", 0.25, 0.1759, 0], ["Zr", "4b", 0.25, 0.6753, 0.1488], ["Co", "4a", 0, 0, 0.3221]], "relaxed_in": "r²SCAN", "starting_structure": "a calculated one from the Open Quantum Materials Database"}, "ground_state": {"method": "r²SCAN", "program": "our DFT code", "energy_above_hull_meV_per_atom": 90, "magnetic_order": "antiferromagnetic"}, "notes_on_the_results": {"notes": ["Within 1.5 eV of the Fermi level the density of states, per eV and atom and averaged over about 0.1 eV, is highest (2.05) at the lower end of that range. Within 1.5 eV of the Fermi level it is lowest (0.71) at −0.10 eV."]}, "run_times": {"this_property": ["Our DFT code, r²SCAN single point with density of states (12 atoms, 256 k-points, 1,568-point k-mesh for the density of states, spin-polarised): 2.9 min on 16 vCPUs (AMD EPYC)."]}}